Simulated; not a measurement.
{"formula": "Cu2HgGeSe2S2", "space_group": "C2", "property": "infrared spectrum", "method": {"name": "r²SCAN, from the harmonic vibrations at Γ and the Born charges", "program": "dft", "known_error": "In our tests of r²SCAN on 200 measured infrared and Raman lines of 41 crystals, half of the frequencies were within 1.6% and nine in ten within 7%, soft ones worst, but no intensity was compared with a measurement."}, "notes": ["By symmetry, the optical modes are 10A + 11B, seen in both Raman and infrared spectra.", "Only a few kinds of bond are examined in naming a mode's motion, so it may also stretch others.", "The lines are at their harmonic, transverse frequencies. Stability away from Γ wasn't calculated. Intensities are areas, averaged over directions and for a mole of the formula as it's written. A relative one has the largest as 100. Brackets give the direction of the field that is absorbed. Only the main shares of the kinetic energy are given.", "The remaining notes are on the crystal's structure and ground state.", "The ground state's two gaps alone don't show whether spin–orbit coupling has inverted the bands.", "r²SCAN puts Cu's and Ag's filled d levels too high, so such a compound's gap is typically 0.6 to 1.1 eV too narrow, and can close."], "caution": "Some of these results are doubtful; see the notes after them.", "structure": {"cell": {"a": 12.11, "b": 5.64, "c": 5.656, "beta": 117.1}, "sites": [["Cu", "4c", 0.2505, 0, 0.2803], ["Hg", "2a", 0, 0.5024, 0], ["Ge", "2b", 0, 0.0176, 0.5], ["Se", "4c", 0.1398, 0.7805, 0.8652], ["S", "4c", 0.1323, 0.234, 0.4036]], "relaxed_in": "r²SCAN", "starting_structure": "a calculated one from the Open Quantum Materials Database"}, "values": {"infrared_active_lines": 21, "strongest_line_cm-1": null}, "ground_state": {"method": "r²SCAN", "program": "dft", "energy_above_hull_meV_per_atom": 19, "magnetic_order": "none"}, "notes_on_the_results": {"notes": ["In r²SCAN the gap is only 0.06 eV, under our limit of 0.1 eV, below which the response to a field may not be converged. So the spectrum's numbers are only as calculated, and none but the number of lines counts as a value.", "The second strongest line, at 250 cm⁻¹, is 82% as strong as the strongest, so a small error could make them change places.", "The Born charges, as means over directions and each element's atoms, are 1.02 for Cu, 2.89 for Hg, 2.81 for Ge, −1.80 for Se and −2.07 for S. A line's dipole needn't follow from the mean Born charges, since their principal values run from −2.79 to −0.99 for Se and from −3.33 to −1.10 for S.", "The highest longitudinal wave lies at 363 cm⁻¹.", "Spin–orbit coupling may invert the bands, and these values, which leave it out, could then be far off."]}, "run_times": {"this_property": ["r²SCAN DFPT Γ-point phonons, permittivity and Born charges with their ground state (8 atoms, 240 k-points, 1,200-point k-mesh for the density and further k-points of its own for the field's response): 3.0 min on 16 vCPUs (AMD EPYC)."]}}